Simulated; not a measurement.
{"formula": "Na2TiTe3O12", "space_group": "C2/m", "property": "refractive index and optical absorption", "method": {"name": "r²SCAN by independent particles, moved to HSE06's gap, without excitons, local fields, phonons or spin–orbit coupling", "program": "dft", "known_error": "In our tests on 54 crystals with direct gaps over 1.2 eV, it missed the refractive index measured below the gap by 3% on average, while Abbe numbers were about a quarter too high, and absorption near the edge was often only half the measured."}, "notes": ["If p, d or f levels of Te form a band edge, spin–orbit coupling mixes them, which can brighten a weak or forbidden transition, though not one that parity forbids, and can shrink the spread between polarisations.", "The onsets share the error of HSE06's gap. In our tests on 25 oxides of early transition metals to which it gave 2 to 4 eV, HSE06 missed the measured gap, mostly an edge of absorption, by 0.4 eV on average, and was usually too wide.", "The remaining notes are on the crystal's structure and ground state.", "The gap in r²SCAN is typically 20 to 30% too narrow, by our tests."], "values": {"refractive_index_at_long_wavelengths": 1.85, "electronic_permittivity": 3.41, "refractive_index_at_589_nm": 1.9, "refractive_index_at_589_nm_by_polarisation": {"nearly perpendicular to the ab plane": 1.86, "along b": 1.87, "at 9° from a": 1.96}, "birefringence_at_long_wavelengths": 0.085, "birefringence_at_589_nm": 0.104, "abbe_number": 23, "onset_of_direct_absorption_at_1_per_μm_eV": 3.99, "onset_above_band_gap_eV": 0.72, "onset_of_direct_absorption_at_10_per_μm_eV": 4.35, "direct_absorption_at_589_nm_per_μm": 0, "efficiency_of_an_ideal_solar_cell_0.5_μm_thick_by_direct_absorption_percent": 0.1}, "structure": {"cell": {"a": 12.311, "b": 7.182, "c": 7.139, "beta": 125}, "sites": [["Na", "4e", 0.25, 0.25, 0], ["Ti", "2c", 0, 0, 0.5], ["Te", "2a", 0, 0, 0], ["Te", "4f", 0.25, 0.25, 0.5], ["O", "4i", 0.071, 0, 0.8261], ["O", "4i", 0.3222, 0, 0.5667], ["O", "8j", 0.1271, 0.1959, 0.1751], ["O", "8j", 0.129, 0.1904, 0.5701]], "relaxed_in": "r²SCAN", "starting_structure": "a guess, made by putting other elements into another crystal's structure, and relaxing or resizing it with learned potentials"}, "ground_state": {"method": "r²SCAN", "program": "dft", "energy_above_hull_meV_per_atom": 0, "magnetic_order": "none"}, "notes_on_the_results": {"notes": ["Every transition is moved up by 1.05 eV, which makes the least direct gap 3.69 eV, as in HSE06. The band gap in HSE06 is 3.26 eV, and without phonons nothing is absorbed between the two.", "The transition across r²SCAN's least direct gap, at Γ, is forbidden or nearly so: its Kane energy 2|p|²/m is under 0.01 eV. The first transition at that point whose mean Kane energy is 1 eV or more lies 2.42 eV higher.", "Some polarisation reaches 1 per μm at 3.91 eV, and at 4.10 eV all of them do, a spread of 0.19 eV. The first polarisation lies along b and the last perpendicular to the ab plane, 90° apart.", "Up to 11 eV, the mean ε₂, smoothed by 0.1 eV, has peaks of 3.5 at 6.1 eV and 3.7 at 10.4 eV.", "The remaining notes are on the crystal's structure and ground state.", "The crystal's relaxation began in space group C2 with 18 atoms in the primitive cell, and ended within 0.03 Å of the higher symmetry of space group C2/m."]}, "run_times": {"this_property": ["HSE06 single point with band energies (18 atoms, 48 k-points, bands at 5 k-points): 30 s on 16 vCPUs (AMD EPYC).", "r²SCAN single point with independent-particle optics (18 atoms, 4×4×4 k-mesh, 136 bands, k·p interpolation between the k-points): 76 s on 4 vCPUs (Intel Xeon).", "r²SCAN single point with independent-particle optics (18 atoms, 4×4×4 k-mesh, 1 k-point for the optics, 34 empty bands): 46 s on 4 vCPUs (Intel Xeon).", "Together these used 16 vCPU-minutes."]}}